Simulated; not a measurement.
{"formula": "Nb2NiAu", "space_group": "P4/mmm", "property": "optical response and colour of a metal", "method": {"name": "r²SCAN", "program": "dft", "known_error": "In our tests on 21 metals, its reflectance near 633 nm missed the measured one by 4 percentage points in the median, but by 19 to 28 in copper, TiN and AuAl₂, and in an earlier test by 38 in VN."}, "notes": ["The spectrum is that of independent particles, without local fields or spin–orbit coupling. The free electrons' damping isn't calculated, but taken as 0.1 eV. The transitions between bands are smeared by 0.1 eV, and their lifetimes, which would smooth peaks and dips, are left out.", "A reflectance is a flat surface's at normal incidence, and the colour is that of its mirror reflection in daylight. They and ε are means over polarisations. The film is free-standing and has that mean ε, and the sunlight is AM1.5G. The sphere is far smaller than the wavelength, and a value for a range is a mean over photon energy. The dip is the lowest clear local minimum from 390 to 750 nm, and its place is only rough.", "r²SCAN puts the filled d bands of Au too high, so any transitions from them begin too low, in a true metal by some tenths of an eV. These are the figures of the magnetic order that is given, and can change much with that order. The plasma energy and colour can be far off if the moments are false.", "The lowest plasmon is taken as the first energy at which ε₁ rises through zero with an ε₂ under 2, or under 5 if that zero is sharp. The strongest peak of energy loss can lie far higher. Over 8 eV ε₁ often grazes zero, so the plasmon can be many eV wide, and another zero could have counted. Its energy hasn't been tested against measurement."], "caution": "The crystal's structure or ground state is in some doubt; see the notes after the results.", "values": {"unscreened_plasma_energy_of_free_electrons_eV": 5.91, "least_unscreened_plasma_energy_over_polarisations_eV": 4.92, "polarisation_of_plasmon_and_onset": "across c", "lowest_plasmon_eV": 14.28, "interband_onset_eV": null, "reflectance_percent": {"450 nm": 53, "550 nm": 56, "633 nm": 63, "650 nm": 65}, "permittivity_at_633_nm": {"ε1": -9.8, "ε2": 18}, "dip_in_reflectance": {"wavelength_nm": 480, "reflectance_percent": 52}, "interband_ε2": {"0.5 eV": 71, "0.75 eV": 45, "1 eV": 41, "1.25 eV": 37, "1.5 eV": 32, "2 eV": 17, "3 eV": 18, "5 eV": 9.8}, "plasmonic_quality_−ε1/ε2_at_633_nm": 0.53, "colour_CIELAB": {"L*": 80, "a*": 3, "b*": 4, "C*": 5}, "sunlight_absorbed_by_an_opaque_piece_percent": 34, "daylight_through_a_10_nm_film_percent": 24, "width_of_hyperbolic_range_eV": 0.0, "absorption_of_a_small_sphere_in_water_um2_per_um3": {"400 to 700 nm": 14, "700 to 1350 nm": 4.0}, "mean_interband_ε2_from_800_to_2500_nm": 42}, "structure": {"cell": {"a": 3.904, "c": 4.121}, "sites": [["Nb", "2e", 0, 0.5, 0.5], ["Ni", "1a", 0, 0, 0], ["Au", "1c", 0.5, 0.5, 0]], "relaxed_in": "r²SCAN", "starting_structure": "a calculated one from the Alexandria database"}, "ground_state": {"method": "r²SCAN", "program": "dft", "energy_above_hull_meV_per_atom": 89, "magnetic_order": "antiferromagnetic", "kind_of_order_is_decided_in_this_method": false}, "notes_on_the_results": {"notes": ["The free electrons' plasma energy is 5.91 eV (6.3 across c and 4.9 along c). The plasmon is given for light polarised across c, where the crystal conducts best. With the transitions between bands, the lowest plasmon lies at 14.28 eV, where that polarisation's ε₁ rises through zero and ε₂, with the free electrons' part, is 1.4.", "For light polarised across c, the ε₂ of the transitions between bands is already over 1 at 0.3 eV, the lowest energy that is looked at, so no onset is given. A clear window, in which it stays under 1 just above the plasmon, is looked for only where the plasmon lies under 5 eV.", "At 633 nm, by axis, ε is −14 + 21i across c and −1.6 + 13i along c. Depending on the polarisation, it reflects 69% across c and 49% along c, a contrast of 20 points.", "The absorption of a small sphere of it in water has no strong, clear peak between 0.5 and 5 eV, but rises to 54 μm² per μm³ by 5 eV. The sphere's plasmon needs ε₁ near −3.5 and a small ε₂.", "From 2.04 eV to 3.32 eV, ε₁ is negative for one polarisation and positive for another, and that is the widest of several such stretches. But to count as hyperbolic it has to be larger in size than ε₂ in both, and no such range is 0.05 eV wide. Within that stretch it comes nearest at 2.49 eV, where ε is −4.2 + 18i across c and 3.3 + 14i along c.", "The remaining notes are on the crystal's structure and ground state.", "The magnetic order is undecided, since the lowest states are too close to rank with confidence. Only some starts reach its moments, and DFT often gives such a metal moments that the real one lacks, so this one's may not be real."]}, "run_times": {"this_property": ["r²SCAN single point with independent-particle optics (8 atoms, 12×12×12 k-mesh, 134 bands, k·p interpolation between the k-points, spin-polarised): 85 s on 16 vCPUs (AMD EPYC)."]}}